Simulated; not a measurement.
{"series": "A molecule breaks one of a surface atom's bonds (the proton's relay: none; the surface: β-Si₃N₄(0001) with 6.0 OH and 6.0 NH per nm²; the site: 1; the bond: to *NH (a back bond); the atom's end groups: (OH); the atom's bonds to the solid: 3)", "what_changes": "the etchant", "about": "These values are gathered from the members' own records, and the series may have further members that aren't given here. A pair of members is compared in the methods that have both. The methods disagree on it if two put it in opposite orders, each by more than any stated margin, and it's otherwise too close to tell if one is within that margin. Signs are counted likewise. A percentage is null where the mean size is within the margin. Agreement between methods doesn't show that they're right.", "quantities": [{"quantity": "the barrier from the lowest earlier minimum on the surface to the saddle, in eV", "methods_and_checks": ["Plane-wave PAW DFT on slabs in VASP 6.6.1, with no zero-point terms. A learned potential proposed the structures, r²SCAN+rVV10 converged them, and any other method is a single point on those. Where 17 saddles from the same search were set against experiments, mostly for small molecules on silicon and metals, r²SCAN+rVV10's energy from the gas was off by 0.38 eV on average (70% of their mean size), and too low in 16. Against seven measured activation energies of eliminations from silanes, halodisilanes and germanes in the gas, r²SCAN+rVV10 with zero-point terms was off by 0.18 eV on average (8%), and missed our mark on the changes between like reactions (0.28 eV off, or about 100% of their mean size). On those molecules ωB97M-V (7%) and CCSD(T) (5%) met our marks. The highest step of one atom's removal didn't predict the measured activation energies of eight whole etches of Si and SiO₂, and missed our mark. Three of those, all by halogens or their atoms, had a stage for which no path to a stable product was found, and the other five were off by 0.8 eV on average (about 80%). These checks, and any counts of repeated searches, are from calculations in our DFT code, another code. The quickest 26 of 28 steps that were searched afresh in both codes had the same sort of outcome, though in one a search found only a part of the path. Their r²SCAN+rVV10 barriers and other energies differed by a mean 0.018 eV (under 2%), and by at most 0.05 eV but for two reaction energies (0.13 and 0.28 eV), whose searches probably found different products. The other 2 weren't compared. RPBE has no dispersion term, so can put a state that dispersion binds, as it does a large adsorbed molecule, far too high. The methods' agreement is therefore also counted without it. A value “on a cluster” is a hybrid's on the slab, corrected to the named method on a cluster that is cut from it, and so isn't independent of that hybrid's."], "members": [{"member": "HCl", "note": "Its path reached no stable product. The bond may stay as a dative one, so this is an addition across it. In its adsorbed complex a proton is shared or has passed to a base."}, {"member": "HF", "note": "Its own record lists a doubt. The bond may stay as a dative one, so this is an addition across it.", "r²SCAN+rVV10": 1.07, "CCSD(T) on a cluster": 1.23, "HSE06-D3(BJ)": 1.22, "rev-vdW-DF2": 1.06, "RPBE": 1.39, "ωB97M-V on a cluster": 1.14}, {"member": "H₂O", "note": "Its own record lists a doubt. The bond may stay as a dative one, so this is an addition across it.", "r²SCAN+rVV10": 2.0, "CCSD(T) on a cluster": 2.16, "HSE06-D3(BJ)": 2.08, "rev-vdW-DF2": 1.94, "RPBE": 2.28, "ωB97M-V on a cluster": 2.1}], "agreement": {"margin": 0.03, "all methods but CCSD(T) on a cluster and RPBE and ωB97M-V on a cluster": {"on_each_member's_sign": {"agree": 2, "disagree": 0}, "on_each_pair's_order": {"agree": 1, "disagree": 0}}, "all methods": {"on_each_member's_sign": {"agree": 2, "disagree": 0}, "on_each_pair's_order": {"agree": 1, "disagree": 0}}, "HSE06-D3(BJ) against r²SCAN+rVV10": {"on_each_member's_sign": {"agree": 2, "disagree": 0}, "on_each_pair's_order": {"agree": 1, "disagree": 0}, "mean_difference": 0.115, "mean_absolute_difference_as_percent_of_the_mean_size": 7.5, "mean_absolute_difference_in_changes_between_members_as_percent_of_their_mean_size": 7.5}, "rev-vdW-DF2 against r²SCAN+rVV10": {"on_each_member's_sign": {"agree": 2, "disagree": 0}, "on_each_pair's_order": {"agree": 1, "disagree": 0}, "mean_difference": -0.035, "mean_absolute_difference_as_percent_of_the_mean_size": 2.3, "mean_absolute_difference_in_changes_between_members_as_percent_of_their_mean_size": 5.4}, "CCSD(T) on a cluster against r²SCAN+rVV10": {"on_each_member's_sign": {"agree": 2, "disagree": 0}, "on_each_pair's_order": {"agree": 1, "disagree": 0}, "mean_difference": 0.16, "mean_absolute_difference_as_percent_of_the_mean_size": 10.4, "mean_absolute_difference_in_changes_between_members_as_percent_of_their_mean_size": 0.0}, "RPBE against r²SCAN+rVV10": {"on_each_member's_sign": {"agree": 2, "disagree": 0}, "on_each_pair's_order": {"agree": 1, "disagree": 0}, "mean_difference": 0.3, "mean_absolute_difference_as_percent_of_the_mean_size": 19.5, "mean_absolute_difference_in_changes_between_members_as_percent_of_their_mean_size": 4.3}, "ωB97M-V on a cluster against r²SCAN+rVV10": {"on_each_member's_sign": {"agree": 2, "disagree": 0}, "on_each_pair's_order": {"agree": 1, "disagree": 0}, "mean_difference": 0.085, "mean_absolute_difference_as_percent_of_the_mean_size": 5.5, "mean_absolute_difference_in_changes_between_members_as_percent_of_their_mean_size": 3.2}}}, {"quantity": "the largest rise on the whole way from the reactants to the products, any desorption included, in eV", "methods_and_checks": ["Plane-wave PAW DFT on slabs in VASP 6.6.1, with no zero-point terms. A learned potential proposed the structures, r²SCAN+rVV10 converged them, and any other method is a single point on those. Where 17 saddles from the same search were set against experiments, mostly for small molecules on silicon and metals, r²SCAN+rVV10's energy from the gas was off by 0.38 eV on average (70% of their mean size), and too low in 16. Against seven measured activation energies of eliminations from silanes, halodisilanes and germanes in the gas, r²SCAN+rVV10 with zero-point terms was off by 0.18 eV on average (8%), and missed our mark on the changes between like reactions (0.28 eV off, or about 100% of their mean size). On those molecules ωB97M-V (7%) and CCSD(T) (5%) met our marks. The highest step of one atom's removal didn't predict the measured activation energies of eight whole etches of Si and SiO₂, and missed our mark. Three of those, all by halogens or their atoms, had a stage for which no path to a stable product was found, and the other five were off by 0.8 eV on average (about 80%). These checks, and any counts of repeated searches, are from calculations in our DFT code, another code. The quickest 26 of 28 steps that were searched afresh in both codes had the same sort of outcome, though in one a search found only a part of the path. Their r²SCAN+rVV10 barriers and other energies differed by a mean 0.018 eV (under 2%), and by at most 0.05 eV but for two reaction energies (0.13 and 0.28 eV), whose searches probably found different products. The other 2 weren't compared. RPBE has no dispersion term, so can put a state that dispersion binds, as it does a large adsorbed molecule, far too high. The methods' agreement is therefore also counted without it. A value “on a cluster” is a hybrid's on the slab, corrected to the named method on a cluster that is cut from it, and so isn't independent of that hybrid's."], "members": [{"member": "HCl", "note": "Its path reached no stable product. The bond may stay as a dative one, so this is an addition across it. In its adsorbed complex a proton is shared or has passed to a base."}, {"member": "HF", "note": "Its own record lists a doubt. The bond may stay as a dative one, so this is an addition across it.", "r²SCAN+rVV10": 1.07, "CCSD(T) on a cluster": 1.23, "HSE06-D3(BJ)": 1.22, "rev-vdW-DF2": 1.06, "RPBE": 1.39, "ωB97M-V on a cluster": 1.14}, {"member": "H₂O", "note": "Its own record lists a doubt. The bond may stay as a dative one, so this is an addition across it.", "r²SCAN+rVV10": 2.0, "CCSD(T) on a cluster": 2.16, "HSE06-D3(BJ)": 2.08, "rev-vdW-DF2": 1.94, "RPBE": 2.28, "ωB97M-V on a cluster": 2.1}], "agreement": {"margin": 0.03, "all methods but CCSD(T) on a cluster and RPBE and ωB97M-V on a cluster": {"on_each_member's_sign": {"agree": 2, "disagree": 0}, "on_each_pair's_order": {"agree": 1, "disagree": 0}}, "all methods": {"on_each_member's_sign": {"agree": 2, "disagree": 0}, "on_each_pair's_order": {"agree": 1, "disagree": 0}}, "HSE06-D3(BJ) against r²SCAN+rVV10": {"on_each_member's_sign": {"agree": 2, "disagree": 0}, "on_each_pair's_order": {"agree": 1, "disagree": 0}, "mean_difference": 0.115, "mean_absolute_difference_as_percent_of_the_mean_size": 7.5, "mean_absolute_difference_in_changes_between_members_as_percent_of_their_mean_size": 7.5}, "rev-vdW-DF2 against r²SCAN+rVV10": {"on_each_member's_sign": {"agree": 2, "disagree": 0}, "on_each_pair's_order": {"agree": 1, "disagree": 0}, "mean_difference": -0.035, "mean_absolute_difference_as_percent_of_the_mean_size": 2.3, "mean_absolute_difference_in_changes_between_members_as_percent_of_their_mean_size": 5.4}, "CCSD(T) on a cluster against r²SCAN+rVV10": {"on_each_member's_sign": {"agree": 2, "disagree": 0}, "on_each_pair's_order": {"agree": 1, "disagree": 0}, "mean_difference": 0.16, "mean_absolute_difference_as_percent_of_the_mean_size": 10.4, "mean_absolute_difference_in_changes_between_members_as_percent_of_their_mean_size": 0.0}, "RPBE against r²SCAN+rVV10": {"on_each_member's_sign": {"agree": 2, "disagree": 0}, "on_each_pair's_order": {"agree": 1, "disagree": 0}, "mean_difference": 0.3, "mean_absolute_difference_as_percent_of_the_mean_size": 19.5, "mean_absolute_difference_in_changes_between_members_as_percent_of_their_mean_size": 4.3}, "ωB97M-V on a cluster against r²SCAN+rVV10": {"on_each_member's_sign": {"agree": 2, "disagree": 0}, "on_each_pair's_order": {"agree": 1, "disagree": 0}, "mean_difference": 0.085, "mean_absolute_difference_as_percent_of_the_mean_size": 5.5, "mean_absolute_difference_in_changes_between_members_as_percent_of_their_mean_size": 3.2}}}, {"quantity": "the saddle's energy from the gas, in eV", "methods_and_checks": ["Plane-wave PAW DFT on slabs in VASP 6.6.1, with no zero-point terms. A learned potential proposed the structures, r²SCAN+rVV10 converged them, and any other method is a single point on those. Where 17 saddles from the same search were set against experiments, mostly for small molecules on silicon and metals, r²SCAN+rVV10's energy from the gas was off by 0.38 eV on average (70% of their mean size), and too low in 16. Against seven measured activation energies of eliminations from silanes, halodisilanes and germanes in the gas, r²SCAN+rVV10 with zero-point terms was off by 0.18 eV on average (8%), and missed our mark on the changes between like reactions (0.28 eV off, or about 100% of their mean size). On those molecules ωB97M-V (7%) and CCSD(T) (5%) met our marks. The highest step of one atom's removal didn't predict the measured activation energies of eight whole etches of Si and SiO₂, and missed our mark. Three of those, all by halogens or their atoms, had a stage for which no path to a stable product was found, and the other five were off by 0.8 eV on average (about 80%). These checks, and any counts of repeated searches, are from calculations in our DFT code, another code. The quickest 26 of 28 steps that were searched afresh in both codes had the same sort of outcome, though in one a search found only a part of the path. Their r²SCAN+rVV10 barriers and other energies differed by a mean 0.018 eV (under 2%), and by at most 0.05 eV but for two reaction energies (0.13 and 0.28 eV), whose searches probably found different products. The other 2 weren't compared. RPBE has no dispersion term, so can put a state that dispersion binds, as it does a large adsorbed molecule, far too high. The methods' agreement is therefore also counted without it. A value “on a cluster” is a hybrid's on the slab, corrected to the named method on a cluster that is cut from it, and so isn't independent of that hybrid's."], "members": [{"member": "HCl", "note": "Its path reached no stable product. The bond may stay as a dative one, so this is an addition across it. In its adsorbed complex a proton is shared or has passed to a base."}, {"member": "HF", "note": "Its own record lists a doubt. The bond may stay as a dative one, so this is an addition across it.", "r²SCAN+rVV10": 0.48, "CCSD(T) on a cluster": 0.77, "HSE06-D3(BJ)": 0.69, "rev-vdW-DF2": 0.53, "RPBE": 1.12, "ωB97M-V on a cluster": 0.64}, {"member": "H₂O", "note": "Its own record lists a doubt. The bond may stay as a dative one, so this is an addition across it.", "r²SCAN+rVV10": 1.37, "CCSD(T) on a cluster": 1.62, "HSE06-D3(BJ)": 1.5, "rev-vdW-DF2": 1.36, "RPBE": 2.05, "ωB97M-V on a cluster": 1.54}], "agreement": {"margin": 0.03, "all methods but CCSD(T) on a cluster and RPBE and ωB97M-V on a cluster": {"on_each_member's_sign": {"agree": 2, "disagree": 0}, "on_each_pair's_order": {"agree": 1, "disagree": 0}}, "all methods": {"on_each_member's_sign": {"agree": 2, "disagree": 0}, "on_each_pair's_order": {"agree": 1, "disagree": 0}}, "HSE06-D3(BJ) against r²SCAN+rVV10": {"on_each_member's_sign": {"agree": 2, "disagree": 0}, "on_each_pair's_order": {"agree": 1, "disagree": 0}, "mean_difference": 0.17, "mean_absolute_difference_as_percent_of_the_mean_size": 18.4, "mean_absolute_difference_in_changes_between_members_as_percent_of_their_mean_size": 9.0}, "rev-vdW-DF2 against r²SCAN+rVV10": {"on_each_member's_sign": {"agree": 2, "disagree": 0}, "on_each_pair's_order": {"agree": 1, "disagree": 0}, "mean_difference": 0.02, "mean_absolute_difference_as_percent_of_the_mean_size": 3.2, "mean_absolute_difference_in_changes_between_members_as_percent_of_their_mean_size": 6.7}, "CCSD(T) on a cluster against r²SCAN+rVV10": {"on_each_member's_sign": {"agree": 2, "disagree": 0}, "on_each_pair's_order": {"agree": 1, "disagree": 0}, "mean_difference": 0.27, "mean_absolute_difference_as_percent_of_the_mean_size": 29.2, "mean_absolute_difference_in_changes_between_members_as_percent_of_their_mean_size": 4.5}, "RPBE against r²SCAN+rVV10": {"on_each_member's_sign": {"agree": 2, "disagree": 0}, "on_each_pair's_order": {"agree": 1, "disagree": 0}, "mean_difference": 0.66, "mean_absolute_difference_as_percent_of_the_mean_size": 71.4, "mean_absolute_difference_in_changes_between_members_as_percent_of_their_mean_size": 4.5}, "ωB97M-V on a cluster against r²SCAN+rVV10": {"on_each_member's_sign": {"agree": 2, "disagree": 0}, "on_each_pair's_order": {"agree": 1, "disagree": 0}, "mean_difference": 0.165, "mean_absolute_difference_as_percent_of_the_mean_size": 17.8, "mean_absolute_difference_in_changes_between_members_as_percent_of_their_mean_size": 1.1}}}, {"quantity": "the adsorption energy, in eV"}, {"quantity": "the reaction energy, in eV", "methods_and_checks": ["Plane-wave PAW DFT on slabs in VASP 6.6.1, with no zero-point terms. A learned potential proposed the structures, r²SCAN+rVV10 converged them, and any other method is a single point on those. Where 17 saddles from the same search were set against experiments, mostly for small molecules on silicon and metals, r²SCAN+rVV10's energy from the gas was off by 0.38 eV on average (70% of their mean size), and too low in 16. Against seven measured activation energies of eliminations from silanes, halodisilanes and germanes in the gas, r²SCAN+rVV10 with zero-point terms was off by 0.18 eV on average (8%), and missed our mark on the changes between like reactions (0.28 eV off, or about 100% of their mean size). On those molecules ωB97M-V (7%) and CCSD(T) (5%) met our marks. The highest step of one atom's removal didn't predict the measured activation energies of eight whole etches of Si and SiO₂, and missed our mark. Three of those, all by halogens or their atoms, had a stage for which no path to a stable product was found, and the other five were off by 0.8 eV on average (about 80%). These checks, and any counts of repeated searches, are from calculations in our DFT code, another code. The quickest 26 of 28 steps that were searched afresh in both codes had the same sort of outcome, though in one a search found only a part of the path. Their r²SCAN+rVV10 barriers and other energies differed by a mean 0.018 eV (under 2%), and by at most 0.05 eV but for two reaction energies (0.13 and 0.28 eV), whose searches probably found different products. The other 2 weren't compared. RPBE has no dispersion term, so can put a state that dispersion binds, as it does a large adsorbed molecule, far too high. The methods' agreement is therefore also counted without it. A value “on a cluster” is a hybrid's on the slab, corrected to the named method on a cluster that is cut from it, and so isn't independent of that hybrid's."], "members": [{"member": "HCl", "note": "Its path reached no stable product. The bond may stay as a dative one, so this is an addition across it. In its adsorbed complex a proton is shared or has passed to a base."}, {"member": "HF", "note": "Its own record lists a doubt. The bond may stay as a dative one, so this is an addition across it. It's to the lowest product found. The path's own is +0.31 eV in r²SCAN+rVV10. ", "r²SCAN+rVV10": 0.22, "HSE06-D3(BJ)": 0.41, "rev-vdW-DF2": 0.3, "RPBE": 0.84}, {"member": "H₂O", "note": "Its own record lists a doubt. The bond may stay as a dative one, so this is an addition across it.", "r²SCAN+rVV10": 0.89, "CCSD(T) on a cluster": 1.03, "HSE06-D3(BJ)": 1.02, "rev-vdW-DF2": 0.91, "RPBE": 1.66, "ωB97M-V on a cluster": 0.99}], "agreement": {"margin": 0.03, "all methods but RPBE and CCSD(T) on a cluster and ωB97M-V on a cluster": {"on_each_member's_sign": {"agree": 2, "disagree": 0}, "on_each_pair's_order": {"agree": 1, "disagree": 0}}, "all methods": {"on_each_member's_sign": {"agree": 2, "disagree": 0}, "on_each_pair's_order": {"agree": 1, "disagree": 0}}, "HSE06-D3(BJ) against r²SCAN+rVV10": {"on_each_member's_sign": {"agree": 2, "disagree": 0}, "on_each_pair's_order": {"agree": 1, "disagree": 0}, "mean_difference": 0.16, "mean_absolute_difference_as_percent_of_the_mean_size": 28.8, "mean_absolute_difference_in_changes_between_members_as_percent_of_their_mean_size": 9.0}, "rev-vdW-DF2 against r²SCAN+rVV10": {"on_each_member's_sign": {"agree": 2, "disagree": 0}, "on_each_pair's_order": {"agree": 1, "disagree": 0}, "mean_difference": 0.05, "mean_absolute_difference_as_percent_of_the_mean_size": 9.0, "mean_absolute_difference_in_changes_between_members_as_percent_of_their_mean_size": 9.0}, "RPBE against r²SCAN+rVV10": {"on_each_member's_sign": {"agree": 2, "disagree": 0}, "on_each_pair's_order": {"agree": 1, "disagree": 0}, "mean_difference": 0.695, "mean_absolute_difference_as_percent_of_the_mean_size": 125.2, "mean_absolute_difference_in_changes_between_members_as_percent_of_their_mean_size": 22.4}}}]}